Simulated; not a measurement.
{"formula": "Fe6CoPd12", "space_group": "R-3", "property": "relaxed structure and formation energy", "method": {"name": "r²SCAN", "program": "dft", "known_error": "On magnetic metals in our tests, it missed measured formation enthalpies by 0.08 eV per atom and volumes by 2% on average. Its competing phases and elements may have used any of our builds. Put on one zero, their energies agreed within 0.13 meV per atom in nine of ten, but about one magnetic run in fifty ended in another state."}, "notes": ["A learned potential took the relaxation's first steps, and DFT finished it. No distortion of lower symmetry was looked for, except any that an order of spins or orbitals brings, so the crystal may be unstable against one.", "The hull is built from a list of measured and predicted phases of these elements, in the same method. Most of those were relaxed by a learned potential and then loosely by DFT, which in a few left the potential's cell as it was.", "In our tests the cohesive energies of 22 transition metals missed by 0.4 eV per atom on average, and a compound carries its elements' errors in proportion.", "The states at the Fermi level are averaged over about 0.1 eV.", "A label such as Pd1 counts that element's sites, in the structure's order.", "Our list of phases has no other structure of this formula, so none was compared.", "r²SCAN puts the magnetic metals Cr, Fe and Co too low in energy beside many of their compounds, so one that has been made can seem unstable, most of all where that element is among its competing phases. In our tests, the formation energies of CoSb, Co₂P, Zr₂Co, HfCo₂, FeGe, FeSi and Cr₃Si lay about 0.1 to 0.2 eV per atom above measured ones, but those of Pt's alloys with Cr or Fe (CrPt₃, FePt, FePt₃ and Fe₃Pt) lay about as far below.", "r²SCAN can give a metal moments that are too large, or that the real one lacks, and can choose the wrong order."], "structure": {"cell": {"a": 11.828, "c": 6.626}, "sites": [["Fe", "18f", 0.0296, 0.2775, 0.3365], ["Co", "3a", 0, 0, 0], ["Pd", "18f", 0.0094, 0.1397, 0.6648], ["Pd", "18f", 0.0674, 0.5585, 0.6717]], "relaxed_in": "r²SCAN", "before_relaxation": {"source": "a calculated one from the Alexandria database", "space_group": "R-3", "cell": {"a": 11.883, "c": 6.674}, "sites": [["Fe", "18f", 0.0307, 0.2793, 0.3351], ["Co", "3a", 0, 0, 0], ["Pd", "18f", 0.0102, 0.1397, 0.6654], ["Pd", "18f", 0.068, 0.5587, 0.672]]}}, "values": {"formation_energy_eV_per_atom": -0.104, "energy_above_hull_meV_per_atom": 62, "cohesive_energy_eV_per_atom": 4.42, "band_gap_eV": 0.0, "states_at_fermi_level_per_eV_per_atom": 0.63, "unenhanced_sommerfeld_coefficient_mJ_per_K2_per_mol_of_atoms": 1.49, "density_g_per_cm3": 10.37, "volume_Å3_per_atom": 14.08, "magnetic_order": "ferromagnetic", "kind_of_order_is_decided_in_this_method": true, "net_moment_μB_per_formula_unit": 25.3, "dimensions_of_bonding": 3, "is_polar": false, "nearest_neighbours_Å": {"Fe–Pd": 2.63, "Co–Pd": 2.74}, "neighbours": {"Fe": "9 Pd at 2.63 to 2.76 Å and 3 Fe (2 at 2.69 and 1 at 2.82 Å) [cuboctahedron]", "Co": "12 Pd at 2.74 Å [cuboctahedron]", "Pd1": "4 Fe at 2.64 to 2.76 Å, 7 Pd at 2.66 to 2.79 Å and 1 Co at 2.74 Å [cuboctahedron]", "Pd2": "5 Fe at 2.63 to 2.73 Å, 6 Pd at 2.66 to 2.79 Å and 1 Co at 2.74 Å [cuboctahedron]"}, "shortest_distances_of_other_pairs_Å": {"Fe–Co": 3.84}, "lowest_mixture_of_other_formulas": [{"formula": "FePd2", "space_group": "I4/mmm", "share_of_atoms": 0.579, "formation_energy_eV_per_atom": -0.161, "structure_is_from": "Alexandria"}, {"formula": "Fe2Pd7", "space_group": "Fmmm", "share_of_atoms": 0.316, "formation_energy_eV_per_atom": -0.157, "structure_is_by_analogy": true}, {"formula": "FeCo", "space_group": "Pm-3m", "share_of_atoms": 0.105, "formation_energy_eV_per_atom": -0.219, "structure_is_from": "the Materials Project"}], "energy_above_that_mixture_meV_per_atom": 62}, "notes_on_the_results": {"notes": ["The formation energy is relative to ferromagnetic bcc Fe, ferromagnetic fcc Co (lower in r²SCAN than its usual form) and fcc Pd (ferromagnetic in r²SCAN, unlike the real metal; the moments lower that metal by about 10 meV per Pd atom)."]}, "run_times": {"relaxation_and_ground_state": ["The learned potential PET-OMat, first guess at the structure, which DFT may not use (19 atoms): 12 s on 4 vCPUs (AMD EPYC).", "r²SCAN single point, 2 runs (19 atoms): 51 s (135 k-points, light settings) and 89 s (32 k-points, spin-polarised) on 4 vCPUs (Intel Xeon).", "r²SCAN single point, 14 runs (spin-polarised): from 23 s (19 atoms, 160 k-points, light settings) to 8.8 min (76 atoms, 40 k-points, light settings) on 16 vCPUs (Intel Xeon), summing to 25 min.", "r²SCAN relaxation, 4 runs (19 atoms, spin-polarised): from 25 s (175 k-points, 4 steps) to 4.4 min (175 k-points, 7 steps) on 16 vCPUs, summing to 8.3 min.", "r²SCAN single point with band energies (19 atoms, 392 k-points, bands at 154 k-points, spin-polarised): 91 s on 16 vCPUs (AMD EPYC).", "Together these used 9.5 vCPU-hours."]}}